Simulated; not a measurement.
{"formula": "LaFeGa4", "space_group": "Pmma", "property": "relaxed structure and formation energy", "method": {"name": "r²SCAN", "program": "dft", "known_error": "On magnetic metals in our tests, it missed measured formation enthalpies by 0.08 eV per atom and volumes by 2% on average. Its competing phases and elements may have used any of our builds. Put on one zero, their energies agreed within 0.13 meV per atom in nine of ten, but about one magnetic run in fifty ended in another state."}, "notes": ["A learned potential took the relaxation's first steps, and DFT finished it. No distortion of lower symmetry was looked for, except any that an order of spins or orbitals brings, so the crystal may be unstable against one.", "The hull is built from a list of measured and predicted phases of these elements, in the same method. Most of those were relaxed by a learned potential and then loosely by DFT, which in a few left the potential's cell as it was.", "In our tests the cohesive energies of 22 transition metals missed by 0.4 eV per atom on average, and a compound carries its elements' errors in proportion.", "The states at the Fermi level are averaged over about 0.1 eV.", "A label such as Ga1 counts that element's sites, in the structure's order.", "The formation energy is relative to double hcp La, ferromagnetic bcc Fe and α-Ga.", "Our list of phases has no other structure of this formula, so none was compared.", "r²SCAN puts the magnetic metals Cr, Fe and Co too low in energy beside many of their compounds, so one that has been made can seem unstable, most of all where that element is among its competing phases. In our tests, the formation energies of CoSb, Co₂P, Zr₂Co, HfCo₂, FeGe, FeSi and Cr₃Si lay about 0.1 to 0.2 eV per atom above measured ones, but those of Pt's alloys with Cr or Fe (CrPt₃, FePt, FePt₃ and Fe₃Pt) lay about as far below.", "r²SCAN can give a metal moments that are too large, or that the real one lacks, and can choose the wrong order."], "structure": {"cell": {"a": 7.657, "b": 4.104, "c": 7.02}, "sites": [["La", "2e", 0.25, 0, 0.3705], ["Fe", "2e", 0.25, 0, 0.8116], ["Ga", "2a", 0, 0, 0], ["Ga", "2f", 0.25, 0.5, 0.0405], ["Ga", "4j", 0.0728, 0.5, 0.6969]], "relaxed_in": "r²SCAN", "before_relaxation": {"source": "a calculated one from the Alexandria database", "space_group": "Pmma", "cell": {"a": 7.635, "b": 4.095, "c": 7.027}, "sites": [["La", "2e", 0.25, 0, 0.3769], ["Fe", "2e", 0.25, 0, 0.8105], ["Ga", "2a", 0, 0, 0], ["Ga", "2f", 0.25, 0.5, 0.0409], ["Ga", "4j", 0.0719, 0.5, 0.6951]]}}, "values": {"formation_energy_eV_per_atom": -0.386, "energy_above_hull_meV_per_atom": 107, "cohesive_energy_eV_per_atom": 3.71, "band_gap_eV": 0.0, "states_at_fermi_level_per_eV_per_atom": 0.39, "unenhanced_sommerfeld_coefficient_mJ_per_K2_per_mol_of_atoms": 0.91, "density_g_per_cm3": 7.13, "volume_Å3_per_atom": 18.38, "magnetic_order": "antiferromagnetic", "kind_of_order_is_decided_in_this_method": true, "net_moment_μB_per_formula_unit": 0.0, "dimensions_of_bonding": 3, "is_polar": false, "nearest_neighbours_Å": {"Fe–Ga": 2.33, "La–Ga": 3.09}, "neighbours": {"La": "12 Ga at 3.09 to 3.36 Å and 1 Fe at 3.10 Å", "Fe": "8 Ga (2 at 2.33, 4 at 2.59 and 2 at 2.61 Å) and 1 La at 3.10 Å", "Ga1": "2 Fe at 2.33 Å (180° apart), 8 Ga (4 at 2.82 and 4 at 3.01 Å) and 2 La at 3.23 Å [distorted cuboctahedron]", "Ga2": "2 Fe at 2.61 Å, 8 Ga (2 at 2.77, 4 at 2.82 and 2 at 3.08 Å) and 2 La at 3.09 Å [distorted cuboctahedron]", "Ga3": "2 Fe at 2.59 Å, 6 Ga at 2.71 to 3.08 Å and 4 La (2 at 3.25 and 2 at 3.36 Å)"}, "lowest_mixture_of_other_formulas": [{"formula": "LaGa3", "space_group": "C2/m", "share_of_atoms": 0.424, "formation_energy_eV_per_atom": -0.682, "structure_is_by_analogy": true}, {"formula": "La2FeGa10", "space_group": "I4/mmm", "share_of_atoms": 0.394, "formation_energy_eV_per_atom": -0.459, "structure_is_by_analogy": true}, {"formula": "Fe3Ga", "space_group": "Pm-3m", "share_of_atoms": 0.182, "formation_energy_eV_per_atom": -0.126, "structure_is_from": "the Materials Project"}], "energy_above_that_mixture_meV_per_atom": 107}, "run_times": {"relaxation_and_ground_state": ["The learned potential PET-OMat, first guess at the structure, which DFT may not use (12 atoms): 9 s on 4 vCPUs (AMD EPYC).", "r²SCAN single point, 7 runs (12 atoms): from 16 s (160 k-points, light settings) to 42 s (160 k-points, spin-polarised, light settings) on 4 vCPUs (AMD EPYC), summing to 3.2 min.", "r²SCAN single point, 20 runs (spin-polarised): from 10 s (12 atoms, 192 k-points, light settings) to 31 s (12 atoms, 400 k-points) on 16 vCPUs (AMD EPYC), summing to 5.6 min.", "r²SCAN relaxation, 10 runs (spin-polarised): from 20 s (12 atoms, 168 k-points, 5 steps) to 54 s (12 atoms, 160 k-points, 8 steps) on 16 vCPUs (AMD EPYC), summing to 5.4 min.", "r²SCAN single point with band energies (24 atoms, 200 k-points, bands at 126 k-points, spin-polarised): 87 s on 16 vCPUs (AMD EPYC).", "Together these used 3.6 vCPU-hours."]}}